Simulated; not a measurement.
{"film": "amorphous Zn₂SiO₄", "guest": "Ba", "method": "Plane-wave PAW DFT in our DFT code, at Γ, in fixed periodic cells with one added atom of the guest. Many starts were proposed by a learned potential, and r²SCAN found every structure here, with a cutoff of 330 eV, coarse grids and a held total spin. Energies are single points at those structures, with a free spin and the program's search for lower electronic states, in r²SCAN, r²SCAN+rVV10 and PBEsol at 570 eV, and in HSE06 and DD-PBE0 at 510 eV. (The cutoffs are smooth, and the program's warnings quote their upper ends, 10% higher.) Another method may prefer another site, spin or path than r²SCAN's. DD-PBE0 is PBE0 with 1/ε∞ of exact exchange, here 0.32. A full shell with a wide gap was tested for a magnetic state only in r²SCAN. There is no spin–orbit coupling, and no thermal or zero-point term. A cell's highest filled and lowest empty Kohn–Sham levels are given where they lie at the guest, shifted for its images, which can put them outside the gap.", "cells": "The film is modelled by 5 periodic cells, with no surface, which were chosen from 8 for a low energy and a wide gap. They were quenched from the melt, with springs to keep hot anions from pairing: 5 by the learned potential NEP89, under 1 GPa, at a median of about 8 K/ps. The learned potential PET-MAD-S 1.6 then annealed each briefly and kept whichever of 320 or more local disturbances lowered it, and r²SCAN+rVV10 relaxed it to zero stress. This record uses 2 of them.", "check_against_measurements": "We found no measured energy of solution or charge level to check these against. Ten ions' bonds in silica, two silicate glasses and As₂Se₃ were a mean of 3.7% from those in X-ray absorption, and mostly too long, which missed our mark of 3%. The measured ions have compensating charges nearby, which these lack, and six are in a glass of another composition.", "known_errors": "Cells scatter by a median 0.14 eV, and in 10 trials another seed's first search moved the stablest energy by a mean of 0.15 eV (each about 6% of a typical one), and at worst by 0.65 eV. In cells four times as large, 9 energies at charge +1 moved by a mean of 0.02 eV (about 1%), 16 at +2 by 0.10 eV (2%), and 10 at higher charges by 0.25 eV (5%), and at worst by 0.53 eV. About a tenth of charged sites have a potential that is centred away from the guest, and can be further off. VASP's r²SCAN, at the same structures, differed from 21 energies of solution by a mean of 0.04 eV (1.5%). A search twice as hard found a site over 0.1 eV lower for 16 of 81 charges, and ended that much higher for 3. Real films have rarer and deeper sites, and other defects, than a few small cells do, and their density may differ.", "film_alone": {"atoms_in_a_cell": {"O": 64, "Si": 16, "Zn": 32}, "density_g_per_cm3": 4.56, "r²SCAN_permittivity_at_Γ_as_a_median_of_three_cells": {"static": 9.92, "optical": 3.15}, "gap_at_Γ_eV": {"r²SCAN": 2.85, "r²SCAN+rVV10": 2.79, "PBEsol": 2.27, "HSE06": 4.15, "DD-PBE0": 5.62}}, "definitions": "An energy of solution is that of moving one atom from its own crystal (bcc Ba, relaxed in each semilocal method on a dense mesh), or from the vacuum, to the lowest site found in a cell. Any electrons go to or from the middle of that method's gap. A real contact sets another Fermi level, and each eV higher adds the charge × 1 eV, so a negative energy needn't mean that the metal dissolves. A charge is the whole cell's, and needn't be the guest's oxidation state. Its images are corrected by Kumagai and Oba's scheme. Charges from 0 to +2 were tried. A learned potential relaxed over 100 starts in a cell, in its voids and its bonds, and at each charge r²SCAN relaxed the lowest few and some others. In cell 2 r²SCAN also started from low sites found there for Ca. The guest replaces no atom, so a slow reaction with the film could end lower. A charge has values only if r²SCAN leaves no loose electron, hole or spin in the film in at least half of the cells, though the film's own bonds may take up or give a pair of electrons. A level under 0 or over the gap lies in a band. Two of the film's atoms count as bonded up to 0.33 Å over their covalent radii's sum, unless both are Si, Ge, B or P and they share two or more N, O or C neighbours. A bond is listed as broken or made only if their distance also changes by over 0.5 Å, and a metal's contacts with metals, Si or Ge aren't listed.", "stablest_charge_at_mid-gap": {"r²SCAN": "+2", "r²SCAN+rVV10": "+2", "PBEsol": "+2", "HSE06": "+2", "DD-PBE0": "+2"}, "its_mean_energy_of_solution_eV": {"from_its_crystal": {"r²SCAN": -5.27, "r²SCAN+rVV10": -5.67, "PBEsol": -5.33}, "from_the_free_atom": {"r²SCAN": -7.29, "r²SCAN+rVV10": -7.87, "PBEsol": -7.45, "HSE06": -7.18, "DD-PBE0": -7.56}}, "references'_moments_μB": {"an_atom_of_its_crystal": {"r²SCAN": 0.0, "r²SCAN+rVV10": 0.1, "PBEsol": 0.0}}, "mean_charge_levels_over_the_valence_edge_eV": {"r²SCAN": {"+2/0": 2.56}, "r²SCAN+rVV10": {"+2/0": 2.52}, "PBEsol": {"+2/0": 2.14}, "HSE06": {"+2/0": 3.71}, "DD-PBE0": {"+2/0": 4.7}}, "methods_agree_on": {"the_stablest_charge": true, "the_sign_from_its_crystal": true, "the_sign_from_the_free_atom": true}, "by_charge": {"0": {"mean_from_its_crystal_eV": {"r²SCAN": -2.99, "r²SCAN+rVV10": -3.42, "PBEsol": -3.33}, "mean_from_the_free_atom_eV": {"r²SCAN": -5.0, "r²SCAN+rVV10": -5.62, "PBEsol": -5.44, "HSE06": -3.92, "DD-PBE0": -3.79}, "r²SCAN_lowest_sites": {"cell 1": {"film's_bonds_changed": {"broken": {"Zn–O": 9}, "made": {"Zn–O": 8}}, "neighbours_Å": "O 2.44, O 2.59, O 2.64, O 2.72, O 2.73, O 2.94, O 2.96, O 3.00", "guest's_Bader_charge_e": 1.62, "cell's_moment_μB": 0, "atoms_within_3.6_Å_of_the_guest_xyz": "O 1.24 1.25 -1.69; O -0.30 -1.66 1.97; O -1.34 -0.13 -2.26; O -2.44 -0.03 1.19; O 2.35 -1.30 0.48; O -0.95 1.64 2.24; O 0.53 -2.89 -0.38; O -1.93 2.29 -0.10; Si -2.28 1.58 1.33; Si 2.05 -2.35 -0.73; Zn 1.77 -1.59 2.34; O 2.03 -1.62 -2.14; Zn -1.44 -0.38 3.10; Zn -2.27 1.77 -2.15"}, "cell 2": {"from_its_crystal_eV": -3.14, "film's_bonds_changed": {"broken": {"Zn–O": 6}, "made": {"Zn–O": 4}}, "neighbours_Å": "O 2.63, O 2.63, O 2.68, O 2.69, O 2.74, O 3.02, O 3.04, O 3.12, O 3.37", "guest's_Bader_charge_e": 1.64, "cell's_moment_μB": 0, "atoms_within_3.6_Å_of_the_guest_xyz": "O 0.83 -2.11 1.34; O -1.56 1.85 -1.04; O -0.05 -0.40 -2.65; O -0.65 1.03 2.39; O 2.38 -0.70 -1.15; O 1.34 2.44 1.16; O 2.34 -0.01 1.93; O -1.49 -2.74 0.18; Zn 2.80 -1.58 0.66; Si -0.56 -2.93 1.49; O 0.84 2.57 -2.00; Si 0.38 2.30 2.46; Si -0.64 3.07 -1.51; Zn 1.58 -1.75 -2.67"}}}, "+2": {"mean_from_its_crystal_eV": {"r²SCAN": -5.27, "r²SCAN+rVV10": -5.67, "PBEsol": -5.33}, "mean_from_the_free_atom_eV": {"r²SCAN": -7.29, "r²SCAN+rVV10": -7.87, "PBEsol": -7.45, "HSE06": -7.18, "DD-PBE0": -7.56}, "r²SCAN_lowest_sites": {"cell 1": {"from_its_crystal_eV": -5.36, "charge_correction_in_that_eV": 0.7, "film's_bonds_changed": {"broken": {"Zn–O": 9}, "made": {"Zn–O": 8}}, "neighbours_Å": "O 2.44, O 2.60, O 2.64, O 2.73, O 2.75, O 2.94, O 2.95, O 3.02", "guest's_Bader_charge_e": 1.64, "cell's_moment_μB": 0, "atoms_within_3.6_Å_of_the_guest_xyz": "O 1.28 1.27 -1.65; O -0.30 -1.66 1.98; O -1.33 -0.11 -2.27; O -2.44 -0.03 1.22; O 2.37 -1.30 0.50; O 0.55 -2.86 -0.39; O -0.93 1.65 2.26; O -1.95 2.31 -0.07; Si -2.28 1.59 1.36; Si 2.08 -2.34 -0.72; Zn 1.77 -1.58 2.34; O 2.10 -1.61 -2.13; Zn -1.40 -0.37 3.11; Zn -2.26 1.79 -2.15"}, "cell 2": {"from_its_crystal_eV": -5.19, "charge_correction_in_that_eV": 0.75, "film's_bonds_changed": {"broken": {"Zn–O": 30}, "made": {"Zn–O": 29}}, "neighbours_Å": "O 2.57, O 2.60, O 2.65, O 2.74, O 2.79, O 2.90, O 2.99", "guest's_Bader_charge_e": 1.64, "cell's_moment_μB": 0, "atoms_within_3.6_Å_of_the_guest_xyz": "O -0.37 1.53 -2.03; O -2.23 -1.25 0.44; O 2.58 0.62 -0.15; O -0.72 2.15 1.53; O 1.92 -1.86 -0.80; O 1.34 0.74 2.47; O -0.97 -0.99 -2.65; Si 3.09 -0.92 -0.09; Si -0.06 1.49 2.91; Si -1.33 0.62 -2.95; Zn -2.91 -1.03 -1.54; O -1.10 0.30 3.28; Zn 1.79 -1.23 2.72; Zn -2.70 -0.49 2.27; Zn 1.33 -1.98 -2.69"}}}}, "charges_with_no_value": {"+1": "In r²SCAN an electron lies in the film, away from the guest, in most or all of the cells."}, "doubts": ["Some of these results are doubtful; see the notes after them."], "notes_on_the_results": {"doubts": ["At charge 0 in cell 1, in r²SCAN, r²SCAN+rVV10, PBEsol, HSE06 and DD-PBE0, an electron lies in the film, away from the guest.", "At charge 0 in cell 1, the program questions the state or energy in HSE06 and DD-PBE0 (gap_may_close).", "At charge 0, the cells' sites rank quite differently in PBEsol than in r²SCAN, so the mean there is probably too high, and its levels unsure."]}, "run_times": ["the guest's starting places, by geometry alone, 2 runs: 6 to 8 s each on 4 vCPUs (AMD EPYC 9755).", "relaxations with a learned potential, and not DFT, 12 runs (113 atoms): 4 to 12 s each on one shared H100.", "relaxations at each charge, in r²SCAN at the searches' cutoff, in our DFT code, 2 runs (113 atoms): 43 to 44 s each on one H100.", "relaxations at each charge, in r²SCAN at the searches' cutoff, in our DFT code, 4 runs (113 atoms): 24 to 169 s each on 4 vCPUs (AMD EPYC 9755).", "single points in r²SCAN, then r²SCAN+rVV10, then PBEsol, with the search for lower states, in our DFT code, 6 runs (112 to 113 atoms): 65 to 162 s each on 8 vCPUs (AMD EPYC, AMD EPYC 9755).", "single points in HSE06, then DD-PBE0, with the search for lower states, in our DFT code, 2 runs (112 atoms): 13 to 15 s each on one H200.", "relaxations of the film with the guest taken out, in r²SCAN at the searches' cutoff, in our DFT code, 2 runs (112 atoms): 117 to 335 s each on 4 vCPUs (AMD EPYC 9755).", "single points in r²SCAN, with the search for lower states, in our DFT code, 2 runs (112 atoms): 86 to 139 s each on 8 vCPUs (AMD EPYC 9755).", "single points in HSE06, then DD-PBE0, with the search for lower states, in our DFT code, 4 runs (113 atoms): 15 to 29 s each on one H100.", "the free atom in r²SCAN, in our DFT code (1 atoms): 441 s on 8 vCPUs (AMD EPYC).", "the free atom in r²SCAN+rVV10, in our DFT code (1 atoms): 303 s on 8 vCPUs (AMD EPYC).", "the free atom in PBEsol, in our DFT code (1 atoms): 15 s on 8 vCPUs (AMD EPYC).", "the free atom in HSE06, in our DFT code (1 atoms): 33 s on 8 vCPUs (AMD EPYC).", "the free atom in DD-PBE0, in our DFT code (1 atoms): 88 s on 8 vCPUs (AMD EPYC 9755).", "the guest's own crystal, relaxed in r²SCAN, in our DFT code (1 atoms): 53 s on 8 vCPUs (AMD EPYC).", "the guest's own crystal, relaxed in r²SCAN+rVV10, in our DFT code (1 atoms): 241 s on 8 vCPUs (AMD EPYC).", "the guest's own crystal, relaxed in PBEsol, in our DFT code (1 atoms): 17 s on 8 vCPUs (AMD EPYC)."]}